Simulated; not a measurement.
{"formula": "Sr2InIO6", "space_group": "C2/m", "property": "refractive index and optical absorption", "method": {"name": "r²SCAN by independent particles, moved to HSE06's gap, without excitons, local fields, phonons or spin–orbit coupling", "program": "dft", "known_error": "In our tests on 54 crystals with direct gaps over 1.2 eV, it missed the refractive index measured below the gap by 3% on average, while Abbe numbers were about a quarter too high, and absorption near the edge was often only half the measured."}, "notes": ["The onsets share the error of HSE06's gap. In our tests on 31 oxides and halides of Zn, Cd, Ga, In, Ge, Sn or Sb, HSE06's gap was nearly always narrower than the measured one, by 0.55 eV on average.", "Coordinates of k are in the reciprocal axes of the conventional cell.", "The remaining notes are on the crystal's structure and ground state.", "The gap of an oxide of Zn, Cd, In or tetravalent Sn in r²SCAN is often half the real one."], "caution": "Some of these results are doubtful; see the notes after them.", "values": {"refractive_index_at_long_wavelengths": 2.32, "electronic_permittivity": 5.39, "refractive_index_at_589_nm": 2.53, "refractive_index_at_589_nm_by_polarisation": {"nearly perpendicular to the ab plane": 2.51, "at 4° from a": 2.54, "along b": 2.55}, "birefringence_at_long_wavelengths": 0.025, "birefringence_at_589_nm": 0.043, "abbe_number": null, "onset_of_direct_absorption_at_1_per_μm_eV": 2.75, "onset_above_band_gap_eV": 0.82, "onset_of_direct_absorption_at_10_per_μm_eV": 2.84, "direct_absorption_at_589_nm_per_μm": 0, "efficiency_of_an_ideal_solar_cell_0.5_μm_thick_by_direct_absorption_percent": 5.2}, "structure": {"cell": {"a": 10.136, "b": 5.853, "c": 5.903, "beta": 125.43}, "sites": [["Sr", "4i", 0.2498, 0, 0.7363], ["In", "2a", 0, 0, 0], ["I", "2d", 0, 0.5, 0.5], ["O", "4i", 0.2553, 0, 0.1637], ["O", "8j", 0.0519, 0.2534, 0.3068]], "relaxed_in": "r²SCAN", "starting_structure": "a calculated one, made by putting other elements into a structure from the Materials Project or the Crystallography Open Database and relaxing it with the learned potential PET-OMat"}, "ground_state": {"method": "r²SCAN", "program": "dft", "energy_above_hull_meV_per_atom": 176, "magnetic_order": "none"}, "notes_on_the_results": {"notes": ["Every transition is moved up by 0.58 eV, which makes the least direct gap 2.75 eV, as in HSE06. The band gap in HSE06 is 1.92 eV, and without phonons nothing is absorbed between the two.", "The transition across r²SCAN's least direct gap, at the zone-boundary point k = (0.5, 0.5, 0), is allowed: its Kane energy 2|p|²/m is 1.70 eV, as a mean over polarisations.", "The polarisations' onsets lie close together: their spread, from where one reaches 1 per μm to where all do, is 0.07 eV.", "Up to 10 eV, the mean ε₂, smoothed by 0.1 eV, has peaks of 6.2 at 3.2 eV, 4.4 at 4.5 eV and 5.8 at 6.9 eV.", "The mean index rises by 0.2848 from 656 to 486 nm, for an Abbe number of 5.4, which doesn't count, since the crystal absorbs at or near those wavelengths.", "Sunlight (AM1.5G) offers 16.3 mA/cm² above the band gap of 1.92 eV, of which a film 500 nm thick on a mirror, with no reflection at its front, absorbs 3.5 by direct transitions. With only the radiative loss of a perfect absorber with that gap, a film's efficiency would be 5.2%. With so indirect a gap a real film also absorbs with a phonon's help, as silicon does, and could be far more efficient.", "Spin–orbit coupling, which is left out, narrows the least direct gap by 0.07 eV, and may move the onsets by as much."]}, "run_times": {"this_property": ["HSE06 single point with band energies (10 atoms, 5×5×5 k-mesh, bands at 6 k-points): 15 s on 16 vCPUs (Intel Xeon).", "r²SCAN single point with independent-particle optics (10 atoms, 5×5×5 k-mesh, 84 bands, k·p interpolation between the k-points): 47 s on 4 vCPUs (Intel Xeon).", "r²SCAN single point with independent-particle optics (10 atoms, 5×5×5 k-mesh, 1 k-point for the optics, 25 empty bands): 19 s on 4 vCPUs (Intel Xeon).", "Together these used 8.4 vCPU-minutes."]}}